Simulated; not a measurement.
{"formula": "Tl2CuMnS4", "space_group": "Fddd", "property": "Bader charges", "method": {"name": "r²SCAN, with Bader's analysis of the density", "program": "our DFT code", "known_error": "In our tests on over 100 crystals, our DFT code's and VASP's mean charges of an element differed by 0.01 e in the median, and by about 0.3 e at most, in perchlorates, where our DFT code's match a calculation with all the electrons."}, "notes": ["A Bader charge is not an oxidation state: in a salt it's usually smaller, and in an alloy it also counts how the atoms share the space.", "Our own script averages the atoms' charges, and gives any maximum of the density on a bond between two like atoms of a non-metal or metalloid to those atoms.", "The values leave out spin–orbit coupling.", "The remaining notes are on the crystal's structure and ground state.", "r²SCAN can choose the wrong magnetic order, or give one to a crystal that really has none."], "caution": "The crystal's structure or ground state is in some doubt; see the notes after the results.", "values": {"mean_charges_e": {"Tl": 0.67, "Cu": 0.58, "Mn": 1.14, "S": -0.76}, "mean_basin_volumes_Å3": {"Tl": 30.1, "Cu": 13.1, "Mn": 10.0, "S": 27.7}}, "structure": {"origin_choice": 2, "cell": {"a": 5.445, "b": 13.229, "c": 21.56}, "sites": [["Tl", "16g", 0.125, 0.125, 0.4438], ["Cu", "8a", 0.125, 0.125, 0.125], ["Mn", "8b", 0.125, 0.125, 0.625], ["S", "32h", 0.101, 0.2824, 0.9318]], "relaxed_in": "r²SCAN", "starting_structure": "a calculated one, made by putting other elements into a structure from the Materials Project or the Crystallography Open Database and relaxing it with the learned potential PET-OMat"}, "ground_state": {"method": "r²SCAN", "program": "our DFT code", "energy_above_hull_meV_per_atom": 54, "magnetic_order": "antiferromagnetic"}, "notes_on_the_results": {"notes": ["The remaining notes are on the crystal's structure and ground state.", "Without a U, the gap in r²SCAN of a compound with moments on an open d shell can be several times too narrow."]}, "run_times": {"this_property": ["Our DFT code, r²SCAN single point with Bader charges (16 atoms, 160 k-points, spin-polarised): 95 s on 16 vCPUs (Intel Xeon)."]}}